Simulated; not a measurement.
{"formula": "Ca2Pd3Sb4", "space_group": "I4/mmm", "property": "Bader charges", "method": {"name": "r²SCAN, with Bader's analysis of the density", "program": "our DFT code", "known_error": "In our tests on over 100 crystals, our DFT code's and VASP's mean charges of an element differed by 0.01 e in the median, and by about 0.3 e at most, in perchlorates, where our DFT code's match a calculation with all the electrons."}, "notes": ["Sites are numbered by element in the order of the structure's list, and are given only where an element's atoms differ by 0.05 e or more.", "A Bader charge is not an oxidation state: in a salt it's usually smaller, and in an alloy it also counts how the atoms share the space.", "Our own script averages the atoms' charges, and gives any maximum of the density on a bond between two like atoms of a non-metal or metalloid to those atoms.", "Electrons between the atoms, as in an electride, count as an atom's unless the density has a maximum there.", "The values leave out spin–orbit coupling."], "values": {"mean_charges_e": {"Ca": 1.45, "Pd": -0.65, "Sb": -0.23}, "charges_of_unlike_sites_e": {"Pd1": -0.59, "Pd2": -0.57, "Pd3": -0.8, "Sb1": -0.12, "Sb2": -0.36, "Sb3": -0.22}, "mean_basin_volumes_Å3": {"Ca": 14.7, "Pd": 22.0, "Sb": 29.0}}, "structure": {"cell": {"a": 4.491, "c": 41.924}, "sites": [["Ca", "4e", 0, 0, 0.0558], ["Ca", "4e", 0, 0, 0.1868], ["Pd", "4c", 0, 0.5, 0], ["Pd", "4d", 0, 0.5, 0.25], ["Pd", "4e", 0, 0, 0.3461], ["Sb", "4e", 0, 0, 0.2842], ["Sb", "4e", 0, 0, 0.4629], ["Sb", "8g", 0, 0.5, 0.1187]], "relaxed_in": "r²SCAN", "starting_structure": "a calculated one from the Materials Project"}, "ground_state": {"method": "r²SCAN", "program": "our DFT code", "energy_above_hull_meV_per_atom": 20, "magnetic_order": "none"}, "run_times": {"this_property": ["Our DFT code, r²SCAN single point with Bader charges (18 atoms, 256 k-points): 15 s on 16 vCPUs (AMD EPYC)."]}}